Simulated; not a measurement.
{"formula": "Sc4GaGeC2", "space_group": "P-6m2", "property": "electric field gradients and quadrupole couplings", "method": {"name": "r²SCAN", "program": "dft", "known_error": "In our tests on 74 crystals, 83 quadrupole couplings of various elements lay typically 10% from the measured ones, and within 25% four times in five, though small ones can be far off."}, "notes": ["The gradients are for atoms at rest. Vzz is the tensor's principal value of largest size. A coupling is the size of eQVzz/h, for the isotope's tabulated quadrupole moment Q (Stone, IAEA, INDC(NDS)-0833, 2021). A site's number counts its element's sites in the structure's order."], "caution": "Some of these results are doubtful; see the notes after them.", "values": {"sites": {"Sc1": {"Vzz_1e21_V_per_m2": 0.78, "asymmetry": 0.0, "isotope": "45Sc", "quadrupole_coupling_size_MHz": 4.13, "highest_NQR_line_MHz": 0.884}, "Sc2": {"Vzz_1e21_V_per_m2": 0.8, "asymmetry": 0.0, "isotope": "45Sc", "quadrupole_coupling_size_MHz": 4.26, "highest_NQR_line_MHz": 0.913}, "Ga": {"Vzz_1e21_V_per_m2": -20.7, "asymmetry": 0.0, "Vzz_axis": "along c", "isotope": "69Ga", "quadrupole_coupling_size_MHz": 85.7, "highest_NQR_line_MHz": 42.8}, "Ge": {"Vzz_1e21_V_per_m2": -28.3, "asymmetry": 0.0, "isotope": "73Ge", "quadrupole_coupling_size_MHz": 134, "highest_NQR_line_MHz": 22.4}, "C": {"Vzz_1e21_V_per_m2": 0.49, "asymmetry": 0.0}}}, "structure": {"cell": {"a": 3.307, "c": 14.321}, "sites": [["Sc", "2g", 0, 0, 0.3405], ["Sc", "2h", "1/3", "2/3", 0.168], ["Ga", "1a", 0, 0, 0], ["Ge", "1d", "1/3", "2/3", 0.5], ["C", "2i", "2/3", "1/3", 0.255]], "relaxed_in": "r²SCAN", "starting_structure": "a calculated one from the Open Quantum Materials Database"}, "ground_state": {"method": "r²SCAN", "program": "dft", "energy_above_hull_meV_per_atom": 53, "magnetic_order": "none"}, "notes_on_the_results": {"notes": ["By Löwdin's projections, Ga's p orbital along the axis of Vzz holds 1.20 electrons, and the two across it 0.58 each on average. These counts move charge from anions to cations, so they compare only between sites with like neighbours, and to about 0.03 electron. In our tests such counts followed large changes of a gradient, but not always those of about 10%.", "At Sc1, Sc2, Ge and C, a coarser mesh of k-points may change the gradient by up to a quarter, or by 0.04 × 10²¹ V/m² where it is small."]}, "run_times": {"this_property": ["r²SCAN single point with electric field gradients (8 atoms, 3,750 k-points): 14 s on 16 vCPUs (AMD EPYC).", "r²SCAN single point with electric field gradients (8 atoms, 1,805 k-points): 28 s on 4 vCPUs (AMD EPYC).", "r²SCAN single point (8 atoms, 900 k-points): 28 s on 4 vCPUs (AMD EPYC).", "Together these used 7.5 vCPU-minutes."]}}